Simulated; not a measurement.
{"film": "amorphous In–Ga–Zn oxide (In:Ga:Zn = 1:1:2)", "defect": "one added H", "method": "Plane-wave PAW DFT in VASP 6.6.1, with the potentials In_d, Ga_d_GW, Zn, O and H, at 450 eV, in a periodic amorphous cell of about 72 metal atoms, made self-consistent at the one k-point (¼, ¼, ¼). Each run begins with a rough one in PBEsol, which in a charged cell gives a BRMIX warning, as it starts from neutral atoms. Every run is a single point at a structure that r²SCAN relaxed in our DFT code, in a cell that a learned potential had quenched. A defect's structure is a minimum from a search about one site. It needn't be the lowest there, nor its charge the stable one. The cell has one defect for about 100 O, and a uniform background cancels any charge. Its O are matched to the perfect film's by the least movement, which also names any vacant site, and a distance from the defect is from the nearest of that site and its H. r²SCAN and LAK are meta-GGAs, and HSE06 is a screened hybrid. A quadrupole coupling, as NMR sees it, is C_Q = eQV_zz/h, where V_zz is the largest principal value in size of the electric field gradient at the nucleus, with the atoms at rest and no spin. η is that tensor's asymmetry, from 0 to 1, and near 1 the sign of C_Q means little. Q is 2.85783 for ²H, −25.58 for ¹⁷O, 772 for ¹¹⁵In, 107 for ⁷¹Ga and 122 for ⁶⁷Zn, in mb (Pyykkö, Mol. Phys. 116, 1328, 2018), the last good to 8%. The cores are frozen, so their polarisation is left out. The atoms described are any H, any hydroxyl's O, the nearest metal to any H on metal and, where electrons are trapped, the nearby metal or pair of metals whose spheres gain most s electrons in r²SCAN. Beside an H, those must also match the metals that hold the electrons in our DFT code. If that leaves no O or no metal, the most changed one is added, which is that within 4 Å whose 1s level the defect moves most, up or down. In, Ga and Zn count as bonded to O within 2.65, 2.35 and 2.5 Å, and to H within 2.45, 2.2 and 2.25, and H to O within 1.3.", "film's_making": "The film is modelled by 8 cubic, periodic and stoichiometric cells of 162 atoms, with no surface and no hydrogen of their own. A learned potential cooled each from a melt, at 30 K/ps from 1,900 to 700 K, at no pressure. Most compositions were cooled more slowly, but those like this one then tend to crystallise. r²SCAN relaxed the cells to zero pressure, though a cube keeps a shear stress of about 1 GPa, and aged them: it put a vacancy (neutral, and +2) or a proton at each O, or a hydride beside each metal atom, relaxed, undid that and relaxed again, and kept any form that was over 0.04 eV lower with no O–O or metal–metal bond. A wider search can still find lower ones. A sputtered or ALD film isn't made so, and its structure may differ.", "known_errors": "Against PySCF's r²SCAN with all electrons in 11 small molecules, the gradients at In, Ga and Zn were on average 10 to 12% too small with the usual potentials, and 2 to 4% with semicore ones, which free the next s and p shells. With either they were about 4% too small at O, and 3% too large at H. In four cells of amorphous InGaZnO₄, semicore potentials raised In's by 10%, Ga's by 9% and Zn's by 4%. No value here is corrected for that. In five defects' cells with the usual potentials, a cutoff of 600 eV or four k-points moved an element's in r²SCAN by under 1% on average. No larger cell was tried, and no second code has repeated a film.", "lab_check": "Against seven measured couplings of Zn, Ga and O in crystalline oxides and hydroxides, r²SCAN's median miss was 20%, which misses our bar of 15%, LAK's 20% and HSE06's 18%. r²SCAN's were 20 to 26% too small at three Ga, 43% at the one Zn, and up to 17% too large at three O. With semicore potentials, which we tried afterwards, its median miss was 18%. We found none at In or H, or in a film.", "series": "Quadrupole couplings: added H atoms in amorphous In–Ga–Zn oxide (In:Ga:Zn = 1:1:2)", "cell": {"name": "cell 7, site 89", "atoms_with_no_defect": "In18 Ga18 Zn36 O90", "side_Å": 12.91, "film's_density_g/cm³": 5.67}, "charge": "+1", "hydrogen_is": "a hydroxyl", "atoms_within_4_Å_of_the_defect_or_described_below,_by_their_numbers_in_this_cell,_xyz_in_Å": "H 162: 0.00 0.00 0.00; O 109: 0.97 -0.06 0.12; O 150: -1.59 0.25 0.80; Zn 70: 0.97 -1.71 1.26; Zn 37: 1.53 1.80 0.46; O 73: -1.64 -1.66 -1.45; Ga 30: -2.70 -0.69 -0.33; Zn 68: 2.62 -0.18 -1.58; Ga 23: -1.98 1.96 1.54; O 138: 1.79 -1.77 -2.02; O 131: -0.07 -1.51 2.92; O 130: 0.71 -3.30 0.21; O 89: -1.51 2.47 -1.78; O 136: -0.74 3.22 1.10; O 103: 1.63 1.90 2.42; In 11: -2.04 -0.86 2.72; O 120: 3.41 0.86 -0.04; Zn 71: -0.84 -3.38 -0.98; Zn 41: 1.30 0.18 3.43; O 92: 1.51 3.38 -0.63; In 9: -1.41 -1.21 -3.41; O 100: -0.24 0.37 -3.87; O 112: 2.55 -1.19 2.70; O 122: -2.01 1.16 3.22; O 99: -3.42 -1.66 1.14; O 152: -3.71 0.46 -1.35", "nuclei": [{"nucleus": "²H of atom 162", "is": "a hydroxyl's H", "neighbours_(and_how_many_O_each_metal_has)": "nearest O at 0.982 and 1.79 Å; its O has Zn at 1.97 Å (4 O), Zn at 2.00 Å (4 O), Zn at 2.38 Å (4 O)", "C_Q_MHz": {"r²SCAN": 0.246, "LAK": 0.245, "HSE06": 0.247}, "η": {"r²SCAN": 0.11, "LAK": 0.11, "HSE06": 0.11}}, {"nucleus": "¹⁷O of atom 109", "is": "a hydroxyl's O", "neighbours_(and_how_many_O_each_metal_has)": "Zn at 1.97 Å (4 O), Zn at 2.00 Å (4 O), Zn at 2.38 Å (4 O); H at 0.982 Å", "from_the_defect_Å": 0.98, "in_the_perfect_film": "Zn at 1.88 Å (4 O), Zn at 1.98 Å (4 O), Zn at 2.01 Å (4 O), In at 2.27 Å (5 O)", "moved_from_there_Å": 0.68, "in_the_perfect_film_in_r²SCAN": {"C_Q_MHz": 2.48, "η": 0.53}, "C_Q_MHz": {"r²SCAN": 5.44, "LAK": 5.42, "HSE06": 5.57}, "η": {"r²SCAN": 0.66, "LAK": 0.75, "HSE06": 0.66}}, {"nucleus": "⁶⁷Zn of atom 70", "is": "the most changed metal within 4 Å", "neighbours": "O at 1.92, 1.97, 2.00 and 2.21 Å; nearest metal Zn at 2.91 Å", "from_the_defect_Å": 2.33, "in_the_perfect_film": "O at 1.88, 1.97, 2.00 and 2.32 Å; nearest metal Zn at 3.08 Å", "moved_from_there_Å": 0.83, "in_the_perfect_film_in_r²SCAN": {"C_Q_MHz": 33.9, "η": 0.47}, "C_Q_MHz": {"r²SCAN": 27.9, "LAK": 28.5, "HSE06": 28.4}, "η": {"r²SCAN": 0.49, "LAK": 0.49, "HSE06": 0.52}}], "other_atoms_within_4_Å": {"columns": "the atom (and its neighbours), its distance from the defect in Å, C_Q in MHz in the perfect film in r²SCAN, the same here in r²SCAN, LAK and HSE06, and η here in r²SCAN", "rows": ["O 150 (InGa2, was InGa2Zn) 1.79 3.14 -2.77 -2.62 -2.87 0.92", "Zn 37 (4 O) 2.40 21.1 26.8 27.4 27.5 0.62", "O 73 (InGaZn) 2.75 5.46 5.67 5.22 5.93 0.57", "Ga 30 (4 O) 2.80 -10.6 11.5 11.5 12.1 0.90", "Zn 68 (4 O) 3.07 55.0 50.5 51.3 50.7 0.43", "Ga 23 (4 O) 3.18 21.1 20.1 20.0 20.9 0.42", "O 138 (Zn3) 3.23 4.06 5.38 5.07 5.53 0.51", "O 131 (InZn3) 3.28 -1.82 -2.49 -2.24 -2.71 0.56", "O 130 (Zn4) 3.39 2.92 -2.91 -2.76 -3.00 0.88", "O 89 (In2Ga) 3.39 4.36 4.39 4.03 4.64 0.72", "O 136 (InGaZn) 3.48 5.50 4.93 4.56 5.13 0.49", "O 103 (InZn3) 3.49 -1.85 2.15 2.04 2.26 0.85", "In 11 (5 O) 3.51 146 107 106 113 0.65", "O 120 (InGaZn2) 3.51 3.14 3.99 3.78 4.16 0.79", "Zn 71 (4 O) 3.62 15.9 -15.6 -15.8 -16.2 0.77", "Zn 41 (4 O) 3.67 -27.8 30.1 30.7 30.5 0.78", "O 92 (In2Zn, was In2Zn2) 3.76 -2.55 -2.50 -2.37 -2.58 0.78", "In 9 (4 O) 3.88 224 -177 -174 -188 0.90", "O 100 (In3) 3.89 4.51 4.48 4.16 4.69 0.40", "O 112 (InZn3, was InZn2) 3.90 5.11 3.21 3.01 3.34 0.50", "O 122 (In2Ga) 3.97 5.29 5.13 4.69 5.41 0.46", "O 99 (In2GaZn) 3.97 -2.05 -1.96 -1.94 -2.01 0.35", "O 152 (Ga2Zn) 3.97 5.37 5.25 4.92 5.44 0.82"]}, "run_times": ["r²SCAN ground state, with core levels and field gradients, in VASP, 2 runs (162 to 163 atoms): 632 to 710 s each on 16 vCPUs (AMD EPYC).", "LAK ground state, with core levels and field gradients, in VASP (163 atoms): 822 s on 16 vCPUs (AMD EPYC).", "HSE06 ground state, with core levels and field gradients, in VASP (163 atoms): 4,407 s on 16 vCPUs (AMD EPYC)."]}